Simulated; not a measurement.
{"material": "amorphous Mg₀.₈Nb₀.₂O₁.₁₁N₀.₁₂ on monolayer MoTe₂", "family": "amorphous insulators on monolayer channels", "design": {"channel": "MoTe2", "host": "Mg", "guest": "Nb", "share": 0.2, "nitrogen": 0.1}, "what": "one periodic stack of amorphous Mg₀.₈Nb₀.₂O₁.₁₁N₀.₁₂ and monolayer MoTe₂, with two interfaces", "formula": "Mg60Mo12Nb15H8N9O88Te24", "method": "A stack is periodic, with one perfect trigonal prismatic sheet of 12 formula units between the two faces of a film of the insulator. The film was melted and quenched alone by the learned potential PET-MAD, with every mass set to 25 u, and four hydrogens on each face, which extra anions balance (two H₂O in an oxide). Restraints kept it within 21 Å, the anions apart, and each hydrogen on an anion near its face. That potential, with D3's dispersion, laid the sheet on the film and set the stack's height. Then r²SCAN+rVV10 relaxed its atoms for up to about eight steps at Γ, and r²SCAN at one other k-point lined up the sheet and the film's middle by the potentials at their atoms. The insulator's edges are medians over 6 cells of the glass alone, which PET-MAD quenched and r²SCAN relaxed. They are from PBE0 with 1/ε∞ of exact exchange, in one snapshot of PET-MAD's zero-point and 300 K vibrations. The sheet is cut from the 2H crystal, as r²SCAN+rVV10 relaxes that. Its edges are the free sheet's in HSE06, each moved as spin–orbit coupling moves r²SCAN's. The code is our DFT code, but for the crystal, the spin–orbit shifts and the glass's ε∞, which are VASP's.", "check_against_measurements": {"summary": "This method failed its check, against 20 barriers for holes by photoemission on MoS₂ and WS₂ of one or more layers. A change of insulator was 1.31 eV off (root mean square), where 0.5 was allowed and predicting no change gives 1.28. The values were 1.0 eV off, and the worst, one each of TiO₂ and ZnO, 2.5 eV. Three changes of channel on silica were 0.95 eV off, against 0.57. Six conduction edges by internal photoemission were from 0.4 eV too low to 1.4 eV too high. These figures are from before hydrogen was tethered to the anions in the melt. The channel's gap, which the barrier for electrons subtracts, is unchecked, as are the density, the permittivity and the bonds.", "properties": {}}, "caveats": ["The barriers rest on the dipoles of the film's faces, which the potential and the assumed amount of hydrogen set, and the standard errors leave that out. The potential feels no long-range field, and nothing keeps a film unpolarised. So a stack's barriers are for the film's middle, between faces whose own can differ by 2 eV. An insulator that is grown on a sheet may meet it quite differently, and its screening of the sheet's gap isn't included.", "A stack has a gap if r²SCAN gives it over 0.3 eV at its one k-point. The others are averaged in, and the mean is unsound if they are the majority.", "By our own rule, a cell is partly crystallised if its cations' strongest Bragg peak is over half a perfect crystal's. Glassy ones have 0.15 to 0.4 of it, and some lie between.", "The hybrid's gaps of these glasses can miss those of real films by about 2 eV either way. Silica's is 9.9 eV against a measured 8.9 (Afanas'ev and Stesmans, 2000).", "The quick quench leaves defects in some films, such as molecules of water, or silicon with under four anions."], "this_stack": {"electron_barrier_ev": 1.124, "hole_barrier_ev": 2.914, "r2scan_gap_at_one_k_point_ev": 1.478}, "mean_of_all_stacks": {"electron_barrier_ev": 2.104, "hole_barrier_ev": 1.933, "percent_with_a_gap": 100.0}, "partly_crystallised": false, "strongest_bragg_peak_of_the_cations": 0.32, "closest_pair_across_without_hydrogen": {"atoms": "Te–O", "angstrom": 2.97}, "hydrogens_on_no_anion": 0, "oxygens_with_two_or_more_hydrogens": 0, "quench_ps": 15.0, "structure_from_learned_potential": {"lattice_angstrom": [[12.271, 0.0, 0.0], [-6.135, 10.627, 0.0], [0.0, 0.0, 25.267]], "sites_fractional": [["Mo", 0.1214, 0.6083, 0.0617], ["Te", 0.7886, 0.2746, 0.9905], ["Te", 0.7883, 0.2715, 0.1336], ["Mo", 0.288, 0.9395, 0.0613], ["Te", 0.9534, 0.6059, 0.991], ["Te", 0.9558, 0.6068, 0.1345], ["Mo", 0.1199, 0.1046, 0.0625], ["Te", 0.7877, 0.7728, 0.9912], ["Te", 0.7866, 0.7749, 0.1332], ["Mo", 0.2885, 0.4396, 0.062], ["Te", 0.9536, 0.1052, 0.9915], ["Te", 0.9531, 0.1058, 0.1326], ["Mo", 0.455, 0.7737, 0.0617], ["Te", 0.1217, 0.4402, 0.9909], ["Te", 0.1205, 0.4404, 0.1311], ["Mo", 0.4531, 0.2721, 0.0628], ["Te", 0.1174, 0.9355, 0.9925], ["Te", 0.1222, 0.9382, 0.1329], ["Mo", 0.6218, 0.6076, 0.0626], ["Te", 0.2866, 0.2714, 0.9914], ["Te", 0.2861, 0.2718, 0.1332], ["Mo", 0.786, 0.9394, 0.0617], ["Te", 0.4555, 0.6058, 0.9907], ["Te", 0.4543, 0.6068, 0.1331], ["Mo", 0.6216, 0.107, 0.0614], ["Te", 0.2883, 0.7731, 0.9903], ["Te", 0.2882, 0.7736, 0.1327], ["Mo", 0.7903, 0.4401, 0.0634], ["Te", 0.4539, 0.1076, 0.9904], ["Te", 0.4544, 0.1055, 0.1328], ["Mo", 0.9528, 0.7711, 0.0631], ["Te", 0.6224, 0.4392, 0.9938], ["Te", 0.6213, 0.4401, 0.1337], ["Mo", 0.9536, 0.2725, 0.0617], ["Te", 0.6204, 0.9397, 0.9901], ["Te", 0.6208, 0.941, 0.1329], ["O", 0.3721, 0.0662, 0.6051], ["Mg", 0.7909, 0.1509, 0.468], ["Mg", 0.1429, 0.4852, 0.4841], ["Mg", 0.6668, 0.7241, 0.6395], ["O", 0.8475, 0.8122, 0.6661], ["Nb", 0.6516, 0.9891, 0.7867], ["O", 0.3436, 0.8145, 0.4511], ["O", 0.2891, 0.6191, 0.2333], ["Nb", 0.1567, 0.2341, 0.6843], ["O", 0.0069, 0.8851, 0.3576], ["O", 0.0293, 0.0878, 0.5257], ["Nb", 0.7348, 0.0586, 0.6097], ["O", 0.4692, 0.949, 0.3638], ["O", 0.7605, 0.7197, 0.7879], ["O", 0.7, 0.6196, 0.5877], ["O", 0.8829, 0.3549, 0.356], ["Mg", 0.9411, 0.4049, 0.5514], ["Mg", 0.8458, 0.9438, 0.5228], ["O", 0.7408, 0.8913, 0.3602], ["O", 0.6569, 0.1787, 0.4214], ["O", 0.6784, 0.792, 0.5103], ["O", 0.0619, 0.3019, 0.7217], ["O", 0.22, 0.0287, 0.5065], ["O", 0.4659, 0.4455, 0.389], ["Mg", 0.6096, 0.2135, 0.787], ["O", 0.9685, 0.1005, 0.3166], ["O", 0.862, 0.8905, 0.4461], ["O", 0.4285, 0.9331, 0.2648], ["O", 0.2372, 0.2132, 0.3313], ["Mg", 0.6234, 0.2319, 0.5135], ["Nb", 0.1096, 0.0285, 0.8316], ["O", 0.4575, 0.9331, 0.6487], ["Nb", 0.672, 0.8286, 0.4297], ["Mg", 0.8175, 0.3744, 0.4275], ["O", 0.807, 0.0774, 0.5425], ["Mg", 0.8886, 0.7612, 0.4086], ["Mg", 0.191, 0.0163, 0.5806], ["N", 0.2501, 0.6896, 0.6445], ["Mg", 0.9792, 0.6335, 0.482], ["O", 0.7817, 0.5067, 0.6811], ["Mg", 0.8102, 0.8931, 0.8136], ["N", 0.5094, 0.8376, 0.8166], ["Mg", 0.692, 0.7254, 0.3078], ["O", 0.2558, 0.7801, 0.7827], ["O", 0.7251, 0.5847, 0.8847], ["O", 0.9436, 0.1786, 0.4275], ["O", 0.7366, 0.1723, 0.8043], ["O", 0.1031, 0.899, 0.7863], ["O", 0.4206, 0.7342, 0.3226], ["O", 0.2754, 0.3597, 0.2535], ["O", 0.7363, 0.1005, 0.3023], ["O", 0.7471, 0.9334, 0.7457], ["Mg", 0.9188, 0.272, 0.6771], ["O", 0.1094, 0.4003, 0.3227], ["Mg", 0.5859, 0.6761, 0.7578], ["Mg", 0.509, 0.6846, 0.5362], ["Mg", 0.3207, 0.3906, 0.7854], ["O", 0.4613, 0.8228, 0.5629], ["N", 0.2634, 0.3208, 0.478], ["O", 0.0009, 0.504, 0.4433], ["Nb", 0.437, 0.9734, 0.565], ["Nb", 0.4238, 0.7574, 0.6471], ["N", 0.9238, 0.6087, 0.5789], ["Nb", 0.6271, 0.5152, 0.4204], ["Mg", 0.3732, 0.9633, 0.7761], ["O", 0.0555, 0.0633, 0.7161], ["O", 0.7381, 0.1671, 0.6665], ["O", 0.0286, 0.2647, 0.2403], ["O", 0.5044, 0.6978, 0.428], ["Mg", 0.1821, 0.0532, 0.366], ["O", 0.8052, 0.3078, 0.5015], ["Mg", 0.3577, 0.1729, 0.7472], ["O", 0.9878, 0.362, 0.8433], ["Mg", 0.3795, 0.3894, 0.3175], ["O", 0.2087, 0.0352, 0.8849], ["O", 0.991, 0.6677, 0.8404], ["Mg", 0.9338, 0.0168, 0.3857], ["Mg", 0.8758, 0.1812, 0.8451], ["Mg", 0.5618, 0.9111, 0.3062], ["Nb", 0.0795, 0.7095, 0.7796], ["O", 0.5713, 0.5436, 0.4884], ["O", 0.4636, 0.7189, 0.7153], ["O", 0.6551, 0.365, 0.569], ["O", 0.1848, 0.1492, 0.6228], ["O", 0.9939, 0.7193, 0.7161], ["Mg", 0.0457, 0.9403, 0.4821], ["Nb", 0.0732, 0.4954, 0.3703], ["O", 0.2864, 0.0019, 0.7166], ["O", 0.1786, 0.3601, 0.6206], ["O", 0.1001, 0.0552, 0.2375], ["Mg", 0.115, 0.7973, 0.3667], ["Nb", 0.087, 0.2079, 0.4701], ["Mg", 0.373, 0.5023, 0.4438], ["O", 0.916, 0.1248, 0.6388], ["O", 0.2661, 0.5108, 0.7902], ["O", 0.6789, 0.897, 0.6329], ["N", 0.2213, 0.9386, 0.3112], ["Nb", 0.7619, 0.5122, 0.6053], ["Mg", 0.367, 0.1801, 0.864], ["Mg", 0.5321, 0.2358, 0.4057], ["O", 0.4804, 0.6442, 0.6153], ["Mg", 0.6978, 0.2091, 0.3425], ["Mg", 0.2896, 0.3989, 0.5537], ["O", 0.4678, 0.0475, 0.4991], ["O", 0.1176, 0.865, 0.629], ["Mg", 0.7957, 0.9854, 0.287], ["O", 0.2278, 0.5309, 0.4147], ["O", 0.7545, 0.998, 0.8473], ["O", 0.9696, 0.4238, 0.6339], ["O", 0.0747, 0.8008, 0.4455], ["O", 0.642, 0.8292, 0.2632], ["Mg", 0.8743, 0.9772, 0.689], ["Mg", 0.4373, 0.4862, 0.6562], ["O", 0.0393, 0.5471, 0.7525], ["O", 0.505, 0.2855, 0.4766], ["Mg", 0.4614, 0.6727, 0.2589], ["Mg", 0.7633, 0.6917, 0.516], ["Mg", 0.3833, 0.2287, 0.6359], ["Mg", 0.869, 0.7218, 0.8514], ["Mg", 0.2805, 0.7338, 0.2837], ["O", 0.3475, 0.0827, 0.4024], ["Mg", 0.3177, 0.1821, 0.4661], ["N", 0.1318, 0.6514, 0.3395], ["O", 0.263, 0.8459, 0.5489], ["O", 0.4357, 0.1291, 0.8086], ["O", 0.5467, 0.0394, 0.7457], ["O", 0.9248, 0.8423, 0.5413], ["Mg", 0.8126, 0.6819, 0.7194], ["Mg", 0.5163, 0.9853, 0.4367], ["Mg", 0.259, 0.9101, 0.4714], ["Nb", 0.1271, 0.1976, 0.2718], ["N", 0.8557, 0.7466, 0.2685], ["Mg", 0.039, 0.8991, 0.2793], ["N", 0.0312, 0.1481, 0.8523], ["O", 0.8149, 0.615, 0.4604], ["Mg", 0.5565, 0.117, 0.6751], ["O", 0.6519, 0.3964, 0.7886], ["Mg", 0.0392, 0.202, 0.5814], ["Mg", 0.3532, 0.689, 0.7809], ["Nb", 0.6005, 0.473, 0.8415], ["Mg", 0.283, 0.903, 0.6588], ["O", 0.3318, 0.5639, 0.5169], ["O", 0.9445, 0.9044, 0.8572], ["N", 0.3239, 0.3205, 0.7076], ["O", 0.6625, 0.9669, 0.4504], ["Mg", 0.3038, 0.7155, 0.5174], ["Mg", 0.0909, 0.4277, 0.7794], ["O", 0.4222, 0.381, 0.5937], ["O", 0.0532, 0.3241, 0.5242], ["O", 0.1052, 0.0864, 0.4268], ["O", 0.5288, 0.5568, 0.2832], ["Mg", 0.9407, 0.7887, 0.6089], ["Mg", 0.0982, 0.9259, 0.7073], ["O", 0.5005, 0.5207, 0.8026], ["Mg", 0.3579, 0.7142, 0.3936], ["O", 0.6149, 0.1028, 0.5788], ["O", 0.528, 0.1986, 0.3248], ["O", 0.254, 0.1993, 0.8063], ["Mg", 0.5265, 0.3986, 0.5339], ["O", 0.4868, 0.348, 0.8832], ["O", 0.6063, 0.5815, 0.6961], ["O", 0.7075, 0.6693, 0.3825], ["Mg", 0.6104, 0.4218, 0.7155], ["Mg", 0.1521, 0.5055, 0.6163], ["Nb", 0.3923, 0.029, 0.3307], ["Mg", 0.1211, 0.7131, 0.5889], ["Mg", 0.1763, 0.4454, 0.2483], ["O", 0.684, 0.4097, 0.3968], ["O", 0.12, 0.579, 0.543], ["Mg", 0.962, 0.5463, 0.6847], ["Mg", 0.9275, 0.2448, 0.3095], ["O", 0.5106, 0.2474, 0.6932], ["H", 0.4294, 0.965, 0.2299], ["H", 0.866, 0.6738, 0.2822], ["H", 0.5499, 0.5278, 0.2514], ["H", 0.8283, 0.7214, 0.2302], ["H", 0.1041, 0.2371, 0.858], ["H", 0.0003, 0.1145, 0.8897], ["H", 0.5094, 0.832, 0.8569], ["H", 0.9546, 0.4156, 0.8527]]}, "structure_after_r2scan": {"lattice_angstrom": [[12.271, 0.0, 0.0], [-6.135, 10.627, 0.0], [0.0, 0.0, 25.267]], "sites_fractional": [["Mo", 0.0969, 0.5849, 0.0623], ["Te", 0.7643, 0.2447, 0.9915], ["Te", 0.7625, 0.2414, 0.136], ["Mo", 0.2648, 0.9114, 0.061], ["Te", 0.9278, 0.5765, 0.9909], ["Te", 0.9313, 0.5787, 0.1361], ["Mo", 0.0935, 0.0779, 0.063], ["Te", 0.7617, 0.746, 0.9916], ["Te", 0.7603, 0.7445, 0.1342], ["Mo", 0.2667, 0.4117, 0.0626], ["Te", 0.9271, 0.0762, 0.992], ["Te", 0.9278, 0.0756, 0.1359], ["Mo", 0.4248, 0.7413, 0.0625], ["Te", 0.0957, 0.4114, 0.9933], ["Te", 0.0967, 0.4145, 0.1306], ["Mo", 0.4264, 0.2415, 0.0629], ["Te", 0.0903, 0.9065, 0.9929], ["Te", 0.0952, 0.9083, 0.1322], ["Mo", 0.5964, 0.5807, 0.0627], ["Te", 0.2611, 0.2432, 0.9915], ["Te", 0.2613, 0.243, 0.1338], ["Mo", 0.7633, 0.9116, 0.0633], ["Te", 0.4299, 0.5775, 0.9906], ["Te", 0.4307, 0.5786, 0.1341], ["Mo", 0.5954, 0.0812, 0.0625], ["Te", 0.2627, 0.745, 0.9896], ["Te", 0.2631, 0.748, 0.1343], ["Mo", 0.7693, 0.4106, 0.0647], ["Te", 0.4297, 0.0801, 0.99], ["Te", 0.4273, 0.0767, 0.1338], ["Mo", 0.9235, 0.7381, 0.0633], ["Te", 0.6009, 0.4115, 0.9957], ["Te", 0.5966, 0.4112, 0.1335], ["Mo", 0.9256, 0.2396, 0.0637], ["Te", 0.5946, 0.911, 0.9925], ["Te", 0.5935, 0.9113, 0.133], ["O", 0.3881, 0.0773, 0.6058], ["Mg", 0.8052, 0.1638, 0.4714], ["Mg", 0.1419, 0.4963, 0.4785], ["Mg", 0.6693, 0.731, 0.6401], ["O", 0.8504, 0.8206, 0.6675], ["Nb", 0.6552, 0.9917, 0.7834], ["O", 0.352, 0.826, 0.4503], ["O", 0.3025, 0.6234, 0.2306], ["Nb", 0.1644, 0.2388, 0.6817], ["O", 0.0143, 0.8951, 0.3569], ["O", 0.0433, 0.1036, 0.5294], ["Nb", 0.7345, 0.0609, 0.6122], ["O", 0.4793, 0.9548, 0.3633], ["O", 0.7563, 0.7196, 0.7887], ["O", 0.7138, 0.6329, 0.59], ["O", 0.8872, 0.3584, 0.3491], ["Mg", 0.9491, 0.4252, 0.552], ["Mg", 0.8603, 0.954, 0.5259], ["O", 0.7499, 0.9031, 0.3627], ["O", 0.6677, 0.1884, 0.4189], ["O", 0.6918, 0.8031, 0.5117], ["O", 0.0732, 0.3241, 0.7152], ["O", 0.2314, 0.0405, 0.5065], ["O", 0.4747, 0.4569, 0.3903], ["Mg", 0.6036, 0.2126, 0.7889], ["O", 0.9766, 0.1082, 0.3164], ["O", 0.8746, 0.9035, 0.4478], ["O", 0.434, 0.936, 0.2644], ["O", 0.2447, 0.2211, 0.3326], ["Mg", 0.6335, 0.2453, 0.5148], ["Nb", 0.1057, 0.0352, 0.8305], ["O", 0.4573, 0.9303, 0.6469], ["Nb", 0.6841, 0.8419, 0.4324], ["Mg", 0.8226, 0.377, 0.4233], ["O", 0.8277, 0.0943, 0.5471], ["Mg", 0.8984, 0.773, 0.4092], ["Mg", 0.1993, 0.0223, 0.5803], ["N", 0.2465, 0.6769, 0.6374], ["Mg", 0.0005, 0.6429, 0.4726], ["O", 0.7777, 0.5091, 0.6898], ["Mg", 0.7873, 0.8841, 0.8179], ["N", 0.5479, 0.8056, 0.8082], ["Mg", 0.7004, 0.7281, 0.3097], ["O", 0.2627, 0.7835, 0.785], ["O", 0.7252, 0.5885, 0.8866], ["O", 0.9537, 0.1877, 0.429], ["O", 0.7385, 0.1765, 0.7955], ["O", 0.127, 0.913, 0.7877], ["O", 0.4281, 0.7382, 0.3218], ["O", 0.2859, 0.3641, 0.2531], ["O", 0.7411, 0.1019, 0.2992], ["O", 0.769, 0.9633, 0.7451], ["Mg", 0.9058, 0.2677, 0.6835], ["O", 0.1167, 0.4036, 0.3183], ["Mg", 0.5776, 0.6705, 0.7619], ["Mg", 0.5136, 0.6926, 0.5304], ["Mg", 0.3191, 0.3932, 0.7859], ["O", 0.4651, 0.8276, 0.5594], ["N", 0.273, 0.3309, 0.4776], ["O", 0.0029, 0.5066, 0.4324], ["Nb", 0.445, 0.9802, 0.5628], ["Nb", 0.4218, 0.7535, 0.6412], ["N", 0.9277, 0.6074, 0.5997], ["Nb", 0.6355, 0.5235, 0.4225], ["Mg", 0.352, 0.9673, 0.779], ["O", 0.0641, 0.0728, 0.7201], ["O", 0.7238, 0.1559, 0.6709], ["O", 0.038, 0.266, 0.237], ["O", 0.5141, 0.7111, 0.432], ["Mg", 0.1917, 0.0607, 0.3666], ["O", 0.8149, 0.3219, 0.5008], ["Mg", 0.358, 0.1824, 0.7489], ["O", 0.983, 0.3692, 0.8365], ["Mg", 0.3895, 0.395, 0.318], ["O", 0.1959, 0.0411, 0.8868], ["O", 0.9904, 0.6705, 0.8376], ["Mg", 0.9448, 0.0294, 0.3864], ["Mg", 0.8728, 0.1888, 0.8423], ["Mg", 0.5702, 0.9156, 0.305], ["Nb", 0.0849, 0.7157, 0.7787], ["O", 0.5852, 0.5552, 0.4911], ["O", 0.4585, 0.7127, 0.7088], ["O", 0.6587, 0.373, 0.5722], ["O", 0.2012, 0.1468, 0.6294], ["O", 0.9973, 0.7331, 0.7186], ["Mg", 0.057, 0.9487, 0.4822], ["Nb", 0.0793, 0.5023, 0.3631], ["O", 0.2969, 0.0151, 0.7135], ["O", 0.1747, 0.3504, 0.6174], ["O", 0.1115, 0.0614, 0.2383], ["Mg", 0.1237, 0.8044, 0.3641], ["Nb", 0.0983, 0.2172, 0.4714], ["Mg", 0.3731, 0.51, 0.4415], ["O", 0.9141, 0.1291, 0.6429], ["O", 0.2719, 0.5189, 0.7885], ["O", 0.6738, 0.8963, 0.631], ["N", 0.2322, 0.9499, 0.3117], ["Nb", 0.7581, 0.516, 0.6137], ["Mg", 0.3595, 0.1834, 0.867], ["Mg", 0.5418, 0.2445, 0.4046], ["O", 0.4847, 0.6457, 0.6104], ["Mg", 0.7048, 0.2123, 0.3392], ["Mg", 0.2892, 0.4096, 0.5529], ["O", 0.4761, 0.0592, 0.4979], ["O", 0.1235, 0.8719, 0.6297], ["Mg", 0.8047, 0.9885, 0.2876], ["O", 0.2339, 0.5413, 0.4098], ["O", 0.7445, 0.0074, 0.8486], ["O", 0.9637, 0.4138, 0.6347], ["O", 0.0885, 0.8149, 0.4421], ["O", 0.6518, 0.8312, 0.265], ["Mg", 0.8892, 0.9877, 0.6908], ["Mg", 0.4446, 0.4935, 0.6555], ["O", 0.049, 0.5592, 0.7465], ["O", 0.5176, 0.2996, 0.4758], ["Mg", 0.4728, 0.6756, 0.259], ["Mg", 0.7744, 0.6991, 0.5172], ["Mg", 0.394, 0.2348, 0.6375], ["Mg", 0.8672, 0.7228, 0.8505], ["Mg", 0.2888, 0.7353, 0.2809], ["O", 0.3582, 0.0884, 0.4032], ["Mg", 0.3293, 0.1934, 0.4658], ["N", 0.1341, 0.6575, 0.3325], ["O", 0.27, 0.8575, 0.551], ["O", 0.4302, 0.1338, 0.8113], ["O", 0.5258, 0.019, 0.7521], ["O", 0.9393, 0.8495, 0.5426], ["Mg", 0.8135, 0.6898, 0.7212], ["Mg", 0.5292, 0.9986, 0.436], ["Mg", 0.2741, 0.9289, 0.4675], ["Nb", 0.1366, 0.2035, 0.2718], ["N", 0.8644, 0.7503, 0.27], ["Mg", 0.0476, 0.9057, 0.2791], ["N", 0.0247, 0.1541, 0.8522], ["O", 0.8297, 0.626, 0.4612], ["Mg", 0.5407, 0.1066, 0.6813], ["O", 0.6576, 0.395, 0.7954], ["Mg", 0.0143, 0.2134, 0.5781], ["Mg", 0.363, 0.697, 0.7777], ["Nb", 0.6004, 0.4688, 0.846], ["Mg", 0.2899, 0.9153, 0.6551], ["O", 0.3297, 0.5731, 0.5138], ["O", 0.9394, 0.9076, 0.8516], ["N", 0.3275, 0.33, 0.7077], ["O", 0.675, 0.9805, 0.4536], ["Mg", 0.3028, 0.7238, 0.5156], ["Mg", 0.0972, 0.4393, 0.7765], ["O", 0.4242, 0.3852, 0.594], ["O", 0.0603, 0.3403, 0.5211], ["O", 0.1148, 0.0954, 0.4277], ["O", 0.5394, 0.56, 0.2845], ["Mg", 0.9443, 0.7923, 0.6118], ["Mg", 0.1082, 0.9365, 0.7071], ["O", 0.5009, 0.5057, 0.8005], ["Mg", 0.3707, 0.7265, 0.3934], ["O", 0.6263, 0.1067, 0.5748], ["O", 0.5345, 0.2052, 0.3237], ["O", 0.2532, 0.2076, 0.808], ["Mg", 0.5314, 0.4066, 0.5351], ["O", 0.4867, 0.3462, 0.8886], ["O", 0.6074, 0.5864, 0.6963], ["O", 0.7148, 0.6801, 0.3857], ["Mg", 0.6091, 0.4288, 0.7242], ["Mg", 0.1443, 0.4837, 0.6406], ["Nb", 0.4021, 0.0344, 0.329], ["Mg", 0.1232, 0.7147, 0.5872], ["Mg", 0.1868, 0.4492, 0.2441], ["O", 0.6919, 0.4202, 0.3961], ["O", 0.1031, 0.6038, 0.526], ["Mg", 0.9609, 0.5572, 0.6806], ["Mg", 0.9335, 0.2492, 0.3045], ["O", 0.5161, 0.2533, 0.6998], ["H", 0.4321, 0.9662, 0.2293], ["H", 0.877, 0.6788, 0.2838], ["H", 0.5614, 0.5296, 0.2532], ["H", 0.8347, 0.723, 0.2321], ["H", 0.098, 0.2418, 0.8597], ["H", 0.9916, 0.1164, 0.8889], ["H", 0.5421, 0.7959, 0.8484], ["H", 0.9477, 0.4216, 0.845]]}, "definitions": "The barrier for holes is the channel's valence edge less the insulator's, and that for electrons is the insulator's conduction edge less the channel's. By our own rule, the glass's valence edge passes over one filled level for every 20 anions, which in oxides usually puts it 0.2 to 0.7 eV under the highest, and with nitrogen can put it further. Its conduction edge passes over up to as many empty levels that are spread over fewer than ten atoms.", "run_times": ["r²SCAN and HSE06 on the channel in our DFT code, 2 runs (3 to 12 atoms): 17 to 235 s each on 16 vCPUs (AMD EPYC, Intel Xeon).", "melt, quench and vibrations of the glass with PET-MAD, 6 runs (123 atoms): 2,647 to 3,826 s each on 4 vCPUs (AMD EPYC).", "r²SCAN relaxation of the glass in our DFT code, 6 runs (123 atoms): 185 to 620 s each on 16 vCPUs (AMD EPYC).", "levels of the glass in our DFT code, once with HSE06 and twice with dielectric-dependent PBE0, 6 runs (123 atoms): 442 to 707 s each on 16 vCPUs (AMD EPYC, Intel Xeon).", "melt and quench of the film with PET-MAD, 16 runs (180 atoms): 2,513 to 4,135 s each on 4 vCPUs (AMD EPYC).", "relaxation of the sheet on the film with PET-MAD and D3, 16 runs (216 atoms): 531 to 1,102 s each on 4 vCPUs (AMD EPYC).", "r²SCAN+rVV10 relaxation of the stack in our DFT code, 16 runs (216 atoms): 117 to 343 s each on 16 vCPUs (AMD EPYC, Intel Xeon)."]}